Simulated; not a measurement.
{"series": "Responses to fields and strains: Fluorite oxides with 4 Y on cation sites and 4 F on anion sites, in a cell of 32 formula units, stress-free", "what_changes": "the host", "about": "These values are gathered from the members' own records, and the series may have further members that aren't given here. A pair of members is compared in the methods that have both. The methods disagree on it if two put it in opposite orders, each by more than any stated margin, and it's otherwise too close to tell if one is within that margin. Signs are counted likewise. A percentage is null where the mean size is within the margin. Agreement between methods doesn't show that they're right.", "quantities": [{"quantity": "the polar phase's mean static permittivity", "methods_and_checks": ["DFT, for one domain at 0 K, from structures that the learned potential PET-MAD proposed. Each functional has its own relaxations. Against measurements, the static permittivity of stress-free cells in r²SCAN+rVV10 had errors of −31 to +145% (8 values) in HfO2 and its alloys and −11 to +27% (6 values) in ZrO2 and its alloys."], "members": [{"member": "Hf0.5Zr0.5O2", "r²SCAN+rVV10": 21.8, "r²SCAN": 22.5, "PBEsol": 23.1, "LDA": 21.7, "HSE06": 21.8}, {"member": "HfO2", "r²SCAN+rVV10": 20.1, "r²SCAN": 20.7, "PBEsol": 21.3, "LDA": 20.2, "HSE06": 20.0}, {"member": "ZrO2", "r²SCAN+rVV10": 23.7, "r²SCAN": 24.5, "PBEsol": 25.0, "LDA": 23.4, "HSE06": 23.7}], "agreement": {"margin": 0.2, "all methods": {"on_each_member's_sign": {"agree": 3, "disagree": 0}, "on_each_pair's_order": {"agree": 3, "disagree": 0}}, "r²SCAN against r²SCAN+rVV10": {"on_each_member's_sign": {"agree": 3, "disagree": 0}, "on_each_pair's_order": {"agree": 3, "disagree": 0}, "mean_difference": 0.7, "mean_absolute_difference_as_percent_of_the_mean_size": 3.2, "mean_absolute_difference_in_changes_between_members_as_percent_of_their_mean_size": 5.6}, "PBEsol against r²SCAN+rVV10": {"on_each_member's_sign": {"agree": 3, "disagree": 0}, "on_each_pair's_order": {"agree": 3, "disagree": 0}, "mean_difference": 1.27, "mean_absolute_difference_as_percent_of_the_mean_size": 5.8, "mean_absolute_difference_in_changes_between_members_as_percent_of_their_mean_size": 2.8}, "LDA against r²SCAN+rVV10": {"on_each_member's_sign": {"agree": 3, "disagree": 0}, "on_each_pair's_order": {"agree": 3, "disagree": 0}, "mean_difference": -0.1, "mean_absolute_difference_as_percent_of_the_mean_size": 0.8, "mean_absolute_difference_in_changes_between_members_as_percent_of_their_mean_size": 11.1}, "HSE06 against r²SCAN+rVV10": {"on_each_member's_sign": {"agree": 3, "disagree": 0}, "on_each_pair's_order": {"agree": 3, "disagree": 0}, "mean_difference": -0.0333, "mean_absolute_difference_as_percent_of_the_mean_size": 0.2, "mean_absolute_difference_in_changes_between_members_as_percent_of_their_mean_size": 2.8}}}, {"quantity": "the polar phase's e33, in C/m²", "methods_and_checks": ["DFT, for one domain at 0 K, from structures that the learned potential PET-MAD proposed. Each functional has its own relaxations. Signs are for an axis along the polarisation, as counted from the fluorite structure. This quantity wasn't checked against measurements in HfO2 or ZrO2."], "members": [{"member": "Hf0.5Zr0.5O2", "r²SCAN+rVV10": -1.35, "r²SCAN": -1.21, "PBEsol": -1.24, "LDA": -1.41, "HSE06": -1.18}, {"member": "HfO2", "r²SCAN+rVV10": -1.16, "r²SCAN": -1.02, "PBEsol": -1.08, "LDA": -1.23, "HSE06": -1.0}, {"member": "ZrO2", "r²SCAN+rVV10": -1.37, "r²SCAN": -1.2, "PBEsol": -1.26, "LDA": -1.47, "HSE06": -1.12}], "agreement": {"margin": 0.015, "all methods": {"on_each_member's_sign": {"agree": 3, "disagree": 0}, "on_each_pair's_order": {"agree": 2, "disagree": 1}}, "r²SCAN against r²SCAN+rVV10": {"on_each_member's_sign": {"agree": 3, "disagree": 0}, "on_each_pair's_order": {"agree": 2, "disagree": 0, "too_close_to_tell": 1}, "mean_difference": 0.15, "mean_absolute_difference_as_percent_of_the_mean_size": 11.6, "mean_absolute_difference_in_changes_between_members_as_percent_of_their_mean_size": 14.3}, "PBEsol against r²SCAN+rVV10": {"on_each_member's_sign": {"agree": 3, "disagree": 0}, "on_each_pair's_order": {"agree": 3, "disagree": 0}, "mean_difference": 0.1, "mean_absolute_difference_as_percent_of_the_mean_size": 7.7, "mean_absolute_difference_in_changes_between_members_as_percent_of_their_mean_size": 14.3}, "LDA against r²SCAN+rVV10": {"on_each_member's_sign": {"agree": 3, "disagree": 0}, "on_each_pair's_order": {"agree": 3, "disagree": 0}, "mean_difference": -0.0767, "mean_absolute_difference_as_percent_of_the_mean_size": 5.9, "mean_absolute_difference_in_changes_between_members_as_percent_of_their_mean_size": 19.0}, "HSE06 against r²SCAN+rVV10": {"on_each_member's_sign": {"agree": 3, "disagree": 0}, "on_each_pair's_order": {"agree": 2, "disagree": 1}, "mean_difference": 0.193, "mean_absolute_difference_as_percent_of_the_mean_size": 14.9, "mean_absolute_difference_in_changes_between_members_as_percent_of_their_mean_size": 42.9}}}, {"quantity": "the polar phase's d33 with its plane clamped, in pm/V", "methods_and_checks": ["DFT, for one domain at 0 K, from structures that the learned potential PET-MAD proposed. Each functional has its own relaxations. Signs are for an axis along the polarisation, as counted from the fluorite structure. This quantity wasn't checked against measurements in HfO2 or ZrO2."], "members": [{"member": "Hf0.5Zr0.5O2", "r²SCAN+rVV10": -3.67, "r²SCAN": -3.28, "PBEsol": -3.47, "LDA": -3.79, "HSE06": -3.1}, {"member": "HfO2", "r²SCAN+rVV10": -3.05, "r²SCAN": -2.66, "PBEsol": -2.94, "LDA": -3.22, "HSE06": -2.58}, {"member": "ZrO2", "r²SCAN+rVV10": -3.85, "r²SCAN": -3.33, "PBEsol": -3.63, "LDA": -4.07, "HSE06": -3.01}], "agreement": {"margin": 0.05, "all methods": {"on_each_member's_sign": {"agree": 3, "disagree": 0}, "on_each_pair's_order": {"agree": 2, "disagree": 1}}, "r²SCAN against r²SCAN+rVV10": {"on_each_member's_sign": {"agree": 3, "disagree": 0}, "on_each_pair's_order": {"agree": 2, "disagree": 0, "too_close_to_tell": 1}, "mean_difference": 0.433, "mean_absolute_difference_as_percent_of_the_mean_size": 12.3, "mean_absolute_difference_in_changes_between_members_as_percent_of_their_mean_size": 16.3}, "PBEsol against r²SCAN+rVV10": {"on_each_member's_sign": {"agree": 3, "disagree": 0}, "on_each_pair's_order": {"agree": 3, "disagree": 0}, "mean_difference": 0.177, "mean_absolute_difference_as_percent_of_the_mean_size": 5.0, "mean_absolute_difference_in_changes_between_members_as_percent_of_their_mean_size": 13.8}, "LDA against r²SCAN+rVV10": {"on_each_member's_sign": {"agree": 3, "disagree": 0}, "on_each_pair's_order": {"agree": 3, "disagree": 0}, "mean_difference": -0.17, "mean_absolute_difference_as_percent_of_the_mean_size": 4.8, "mean_absolute_difference_in_changes_between_members_as_percent_of_their_mean_size": 12.5}, "HSE06 against r²SCAN+rVV10": {"on_each_member's_sign": {"agree": 3, "disagree": 0}, "on_each_pair's_order": {"agree": 2, "disagree": 1}, "mean_difference": 0.627, "mean_absolute_difference_as_percent_of_the_mean_size": 17.8, "mean_absolute_difference_in_changes_between_members_as_percent_of_their_mean_size": 46.3}}}, {"quantity": "the tetragonal phase's mean static permittivity", "methods_and_checks": ["DFT, for one domain at 0 K, from structures that the learned potential PET-MAD proposed. Each functional has its own relaxations. Against measurements, the static permittivity of stress-free cells in r²SCAN+rVV10 had errors of −31 to +145% (8 values) in HfO2 and its alloys and −11 to +27% (6 values) in ZrO2 and its alloys."], "members": [{"member": "Hf0.5Zr0.5O2", "note": "In r²SCAN+rVV10, r²SCAN, PBEsol and HSE06 the tetragonal cell has distorted with the cell's own period, and only 29 to 75% of the Hf and Zr that could have eight bonds keep them. That can halve its permittivity. In r²SCAN+rVV10 the tetragonal cell would deform if it were wholly free, so its permittivity is only that of a held cell. The other methods weren't tested for that. The tetragonal phase's ions don't respond linearly to fields of ±1 MV/cm in r²SCAN+rVV10, so its linear values may hold only for much smaller ones. The tetragonal phase's atoms moved further after its cell was relaxed, which leaves a stress of 2.3 GPa in PBEsol.", "PBEsol": 31.2, "LDA": 40.7, "HSE06": 27.3}, {"member": "HfO2", "note": "In every method the tetragonal cell has distorted with the cell's own period, and only 25 to 61% of the Hf and Zr that could have eight bonds keep them. That can halve its permittivity. The tetragonal phase's ions don't respond linearly to fields of ±1 MV/cm in r²SCAN+rVV10, so its linear values may hold only for much smaller ones.", "r²SCAN+rVV10": 34.5, "r²SCAN": 33.1, "PBEsol": 34.8, "LDA": 34.9, "HSE06": 42.9}, {"member": "ZrO2", "note": "In r²SCAN+rVV10, r²SCAN, PBEsol and HSE06 the tetragonal cell has distorted with the cell's own period, and only 54 to 79% of the Hf and Zr that could have eight bonds keep them. That can halve its permittivity.", "r²SCAN": 60.8, "PBEsol": 49.0, "LDA": 39.3, "HSE06": 39.8}]}, {"quantity": "the monoclinic phase's mean static permittivity", "methods_and_checks": ["DFT, for one domain at 0 K, from structures that the learned potential PET-MAD proposed. Each functional has its own relaxations. Against measurements, the static permittivity of stress-free cells in r²SCAN+rVV10 had errors of −31 to +145% (8 values) in HfO2 and its alloys and −11 to +27% (6 values) in ZrO2 and its alloys."], "members": [{"member": "Hf0.5Zr0.5O2", "r²SCAN+rVV10": 17.5, "r²SCAN": 17.9, "PBEsol": 18.4, "LDA": 17.4, "HSE06": 17.4}, {"member": "HfO2", "r²SCAN+rVV10": 16.5, "r²SCAN": 16.9, "PBEsol": 17.4, "LDA": 16.6, "HSE06": 16.3}, {"member": "ZrO2", "r²SCAN+rVV10": 18.6, "r²SCAN": 19.0, "PBEsol": 19.4, "LDA": 18.3, "HSE06": 18.4}], "agreement": {"margin": 0.2, "all methods": {"on_each_member's_sign": {"agree": 3, "disagree": 0}, "on_each_pair's_order": {"agree": 3, "disagree": 0}}, "r²SCAN against r²SCAN+rVV10": {"on_each_member's_sign": {"agree": 3, "disagree": 0}, "on_each_pair's_order": {"agree": 3, "disagree": 0}, "mean_difference": 0.4, "mean_absolute_difference_as_percent_of_the_mean_size": 2.3, "mean_absolute_difference_in_changes_between_members_as_percent_of_their_mean_size": 0.0}, "PBEsol against r²SCAN+rVV10": {"on_each_member's_sign": {"agree": 3, "disagree": 0}, "on_each_pair's_order": {"agree": 3, "disagree": 0}, "mean_difference": 0.867, "mean_absolute_difference_as_percent_of_the_mean_size": 4.9, "mean_absolute_difference_in_changes_between_members_as_percent_of_their_mean_size": 4.8}, "LDA against r²SCAN+rVV10": {"on_each_member's_sign": {"agree": 3, "disagree": 0}, "on_each_pair's_order": {"agree": 3, "disagree": 0}, "mean_difference": -0.1, "mean_absolute_difference_as_percent_of_the_mean_size": 1.0, "mean_absolute_difference_in_changes_between_members_as_percent_of_their_mean_size": 19.0}, "HSE06 against r²SCAN+rVV10": {"on_each_member's_sign": {"agree": 3, "disagree": 0}, "on_each_pair's_order": {"agree": 3, "disagree": 0}, "mean_difference": -0.167, "mean_absolute_difference_as_percent_of_the_mean_size": 1.0, "mean_absolute_difference_in_changes_between_members_as_percent_of_their_mean_size": 4.8}}}]}